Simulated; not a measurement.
{"formula": "Cu6MnTaS8", "space_group": "P-4m2", "property": "altermagnetism and spin splitting", "method": {"name": "r²SCAN", "program": "dft", "known_error": "Its classing of a given order agreed with a second analysis for all 137 antiferromagnets in our tests, so it is as sure as the calculated order and structure."}, "notes": ["The values leave out spin–orbit coupling.", "The remaining notes are on the crystal's structure and ground state.", "r²SCAN can choose the wrong magnetic order, or give one to a crystal that really has none."], "caution": "The crystal's structure or ground state is in some doubt; see the notes after the results.", "structure": {"cell": {"a": 7.698, "c": 5.453}, "sites": [["Cu", "1a", 0, 0, 0], ["Cu", "1b", 0.5, 0.5, 0], ["Cu", "4i", 0.253, 0.253, 0.5], ["Mn", "1c", 0.5, 0.5, 0.5], ["Ta", "1d", 0, 0, 0.5], ["S", "4j", 0.245, 0, 0.2563], ["S", "4k", 0.27, 0.5, 0.268]], "relaxed_in": "r²SCAN", "starting_structure": "a calculated one, made by putting other elements into a structure from the Materials Project or the Crystallography Open Database and relaxing it with the learned potential PET-OMat"}, "values": {"is_altermagnet": false, "largest_spin_moment_within_a_sphere_μB": 2.27}, "ground_state": {"method": "r²SCAN", "program": "dft", "energy_above_hull_meV_per_atom": 19, "magnetic_order": "antiferromagnetic"}, "notes_on_the_results": {"notes": ["In the calculated order, spins are parallel out to 5.45 Å, and opposed in all of the Mn–Mn pairs at 7.70 Å and in all at 9.43 Å. The real crystal's pattern can be another.", "It isn't an altermagnet, since a translation takes one spin's atoms to the other's, which makes the two spins' bands the same at every k-point. None of the orders that were searched is one.", "The remaining notes are on the crystal's structure and ground state.", "Without a U, the gap in r²SCAN of a compound with moments on an open d shell can be several times too narrow."]}}